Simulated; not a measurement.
{"material": "amorphous Hf oxynitride with 31% N", "nominal_atomic_percent": {"Hf": 36.61, "N": 19.65, "O": 43.74}, "how_its_cells_were_made": "The learned potential PET-MAD-S 1.6 cooled 6 melts of about 102 atoms (starting temperature 4300 to 4500 K) at 95 to 300 K/ps, with its pressure corrected to DFT's, to 45% of their starting temperature, and then to 300 K in a few ps. VASP, in r²SCAN+rVV10 without spin, then relaxed each glass's atoms and volume at 0 K. Springs kept the hot anions from pairing. So fast a quench leaves more disorder than a real glass has, and the composition may really crystallise or unmix.", "cell": "Number 1 of 6. One cell's values scatter about the glass's.", "atoms_in_the_cell": {"Hf": 37, "N": 20, "O": 44}, "structure": {"method": "A learned potential's quench, last relaxed in r²SCAN+rVV10 by our DFT code.", "cubic_cell_side_angstrom": 10.866, "positions_angstrom": {"Hf": [[0.42, 8.51, 5.34], [4.3, 5.54, 10.25], [8.95, 1.44, 1.25], [3.92, 3.95, 5.51], [5.5, 3.37, 2.52], [3.65, 7.33, 7.03], [10.83, 9.31, 8.22], [6.2, 5.06, 7.5], [10.33, 1.41, 4.96], [5.22, 7.06, 4.34], [10.44, 6.68, 2.77], [0.58, 3.51, 10.28], [9.46, 6.11, 10.0], [1.16, 10.11, 2.72], [5.7, 0.69, 0.89], [4.28, 8.22, 1.36], [0.43, 4.43, 5.05], [0.56, 2.92, 2.34], [2.0, 2.19, 7.59], [4.72, 10.57, 9.01], [2.81, 5.21, 2.18], [7.48, 3.33, 10.18], [7.87, 0.25, 8.93], [1.26, 5.62, 7.99], [3.48, 10.4, 6.09], [6.51, 7.87, 9.42], [7.08, 9.55, 2.95], [6.29, 1.99, 6.36], [1.41, 7.45, 10.53], [7.84, 4.45, 4.43], [7.47, 9.75, 6.12], [9.18, 6.82, 6.84], [7.37, 6.44, 1.68], [1.8, 0.24, 0.06], [9.31, 9.18, 0.68], [9.43, 3.16, 7.39], [3.07, 1.62, 3.55]], "N": [[6.16, 1.1, 9.58], [10.51, 7.31, 0.77], [0.84, 5.07, 3.1], [10.72, 10.52, 1.15], [1.0, 2.55, 4.39], [6.78, 9.45, 8.19], [3.61, 3.82, 3.53], [10.1, 3.09, 0.85], [7.7, 10.5, 1.17], [9.43, 8.87, 6.47], [1.79, 1.21, 2.0], [6.27, 3.11, 4.68], [0.58, 5.54, 9.97], [2.97, 6.63, 0.59], [4.72, 1.58, 2.43], [4.76, 5.81, 5.97], [7.03, 2.49, 1.17], [0.06, 1.81, 7.07], [10.56, 7.33, 8.42], [9.38, 3.38, 5.28]], "O": [[10.2, 6.65, 4.98], [3.97, 9.13, 7.72], [2.13, 3.86, 8.73], [9.43, 4.09, 9.24], [9.41, 9.84, 9.53], [5.19, 6.62, 8.45], [7.97, 5.11, 0.24], [8.59, 8.13, 2.47], [3.73, 6.91, 3.02], [6.05, 7.77, 2.5], [2.73, 10.56, 4.18], [6.75, 8.34, 4.92], [1.72, 6.98, 6.36], [4.03, 8.44, 5.32], [4.47, 4.4, 1.03], [2.06, 4.26, 6.31], [7.42, 3.3, 7.65], [2.44, 9.24, 1.29], [6.3, 5.38, 3.16], [9.7, 1.72, 3.06], [1.38, 9.39, 9.68], [8.05, 0.89, 6.99], [1.85, 3.79, 0.94], [4.98, 3.33, 7.15], [8.03, 7.66, 10.72], [3.81, 0.39, 10.71], [7.73, 10.77, 4.41], [8.8, 1.71, 9.91], [7.85, 6.37, 8.41], [1.28, 1.62, 9.6], [5.65, 6.7, 0.28], [10.4, 5.0, 6.99], [7.6, 5.65, 5.97], [5.48, 0.12, 6.2], [2.76, 6.67, 8.83], [5.23, 9.95, 2.15], [0.87, 8.14, 3.41], [1.41, 9.66, 6.7], [8.79, 5.46, 2.87], [5.07, 9.02, 10.37], [3.3, 1.84, 5.72], [3.23, 0.63, 7.93], [10.86, 10.35, 4.42], [5.84, 4.36, 9.45]]}}, "density": {"method": "The volume that VASP's r²SCAN+rVV10 gave after the learned potential's quench.", "known_error": "It was 4% from the measured density (root mean square) in 45 oxide glasses and dense films.", "g_per_cm3": 9.82}, "thermal_conductivity": {"method": "Calculated by the harmonic theory of Allen and Feldman, in r²SCAN+rVV10 without spin, by our plane-wave PAW DFT code. That relaxed the cell's atoms again at its volume, to 0.003 eV/Å, and found its force constants by perturbation theory, at 500 eV and Γ. They were interpolated to 4×4×4 wavevectors, with the long-ranged forces of the Born charges. A mode's diffusivity sums its couplings to the others by the heat flux, and we gave that sum's delta function a Gaussian's standard deviation of 1.1 meV, which is four spacings of the lower half of the modes. The modes have Bose–Einstein statistics, and the structure is frozen at every temperature. Anharmonicity, the long free paths of sound waves, any electrons' heat and a film's interfaces are left out.", "known_error": "It usually reads low, and it failed its check on films. For about 55 bulk oxide glasses at room temperature, it gave a median 0.8 of the measured value, and 0.65 to 1.1 for eight in ten. About a quarter of those were measured as diffusivities, which we multiplied by our own heat capacities. For 19 oxide and nitride films the median was 0.8 too, but that range was 0.5 to 1.6, and it predicted the changes between one laboratory's films no better than assuming none. In–Zn and In–Ga–Zn oxides read 0.45 to 0.75, and no oxide of Hf or Zr could be checked. Other temperatures are nearly unchecked, and the cold values can be much lower still, as Si₃N₄'s was at 100 K.", "at_300_k_w_per_m_k": 0.826, "along_x_y_and_z_at_300_k_w_per_m_k": [0.795, 0.811, 0.874], "by_temperature_w_per_m_k": {"100 K": 0.414, "150 K": 0.562, "200 K": 0.677, "250 K": 0.764, "300 K": 0.826, "400 K": 0.906, "500 K": 0.951, "600 K": 0.978}}, "dielectric_response": {"method": "Perturbation theory in r²SCAN+rVV10 by our DFT code, on a shifted 2×2×2 mesh, with the ions' part from the harmonic modes at Γ. One soft mode can dominate that part in a cell.", "known_error": "These weren't themselves checked against measurements. In 356 oxide cells both constants were a median 2% above those of a method in VASP, whose static constant erred by about 25% against measured oxides. That one was 1.6 to 1.8 times too high for five of nine films with much La or Zr, and only 0.4 to 0.6 of the four highest measured constants, those of Nb₂O₅, SrTa₂O₆, LaLuO₃ and a bismuth borate.", "electronic_dielectric_constant": 5.38, "static_dielectric_constant": 22.8, "mean_born_charges_e": {"Hf": 4.92, "N": -3.24, "O": -2.66}}, "notes_on_the_results": {"remarks": ["1 of the 6 melts showed Bragg peaks at first, and ended amorphous only when cooled again, faster."]}, "run_times": ["r²SCAN+rVV10 relaxation, perturbation theory with a field and Allen–Feldman sums in our DFT code (101 atoms): 965 s on 16 vCPUs (AMD EPYC)."]}